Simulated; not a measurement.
{"formula": "Sr2MnPd3Ge4", "space_group": "P-4m2", "property": "relaxed structure and formation energy", "method": {"name": "r²SCAN", "program": "dft", "known_error": "On magnetic metals in our tests, it missed measured formation enthalpies by 0.08 eV per atom and volumes by 2% on average. Its competing phases and elements may have used any of our builds. Put on one zero, their energies agreed within 0.13 meV per atom in nine of ten, but about one magnetic run in fifty ended in another state."}, "notes": ["A learned potential took the relaxation's first steps, and DFT finished it. No distortion of lower symmetry was looked for, except any that an order of spins or orbitals brings, so the crystal may be unstable against one.", "The hull is built from a list of measured and predicted phases of these elements, in the same method. Most of those were relaxed by a learned potential and then loosely by DFT, which in a few left the potential's cell as it was.", "In our tests the cohesive energies of 22 transition metals missed by 0.4 eV per atom on average, and a compound carries its elements' errors in proportion.", "The states at the Fermi level are averaged over about 0.1 eV.", "A label such as Pd1 counts that element's sites, in the structure's order.", "Our list of phases has no other structure of this formula, so none was compared.", "r²SCAN can give a metal moments that are too large, or that the real one lacks, and can choose the wrong order."], "caution": "Some of these results are doubtful; see the notes after them.", "structure": {"cell": {"a": 4.367, "c": 10.457}, "sites": [["Sr", "2g", 0, 0.5, 0.2533], ["Mn", "1a", 0, 0, 0], ["Pd", "1b", 0.5, 0.5, 0], ["Pd", "2g", 0, 0.5, 0.6247], ["Ge", "1c", 0.5, 0.5, 0.5], ["Ge", "1d", 0, 0, 0.5], ["Ge", "2g", 0, 0.5, 0.8719]], "relaxed_in": "r²SCAN", "before_relaxation": {"source": "a calculated one from the Alexandria database", "space_group": "P-4m2", "cell": {"a": 4.375, "c": 10.549}, "sites": [["Sr", "2g", 0, 0.5, 0.2521], ["Mn", "1a", 0, 0, 0], ["Pd", "1b", 0.5, 0.5, 0], ["Pd", "2g", 0, 0.5, 0.6281], ["Ge", "1c", 0.5, 0.5, 0.5], ["Ge", "1d", 0, 0, 0.5], ["Ge", "2g", 0, 0.5, 0.875]]}}, "values": {"formation_energy_eV_per_atom": -0.641, "energy_above_hull_meV_per_atom": 37, "cohesive_energy_eV_per_atom": 4.1, "band_gap_eV": 0.0, "states_at_fermi_level_per_eV_per_atom": 0.41, "unenhanced_sommerfeld_coefficient_mJ_per_K2_per_mol_of_atoms": 0.98, "density_g_per_cm3": 6.99, "volume_Å3_per_atom": 19.94, "magnetic_order": "ferromagnetic", "kind_of_order_is_decided_in_this_method": false, "net_moment_μB_per_formula_unit": 3.57, "dimensions_of_bonding": 3, "is_polar": false, "nearest_neighbours_Å": {"Pd–Ge": 2.54, "Mn–Ge": 2.56, "Sr–Pd": 3.34}, "neighbours": {"Sr": "6 Pd (4 at 3.34 and 2 at 3.43 Å), 8 Ge (4 at 3.35 and 4 at 3.38 Å) and 2 Mn at 3.43 Å [1 more Ge at 3.99 Å]", "Mn": "4 Ge at 2.56 Å, 4 Pd at 3.09 Å and 4 Sr at 3.43 Å", "Pd1": "4 Ge at 2.56 Å, 4 Mn at 3.09 Å and 4 Sr at 3.43 Å", "Pd2": "5 Ge (4 at 2.54 and 1 at 2.59 Å) and 4 Sr at 3.34 Å", "Ge1 and Ge2": "4 Pd at 2.54 Å, 4 Ge at 3.09 Å and 4 Sr at 3.38 Å", "Ge3": "2 Mn at 2.56 Å, 3 Pd (2 at 2.56 and 1 at 2.59 Å) and 4 Sr at 3.35 Å [1 more Sr at 3.99 Å]"}, "lowest_mixture_of_other_formulas": [{"formula": "SrPd2Ge2", "space_group": "I4/mmm", "share_of_atoms": 0.75, "formation_energy_eV_per_atom": -0.731, "structure_is_from": "the Materials Project"}, {"formula": "SrMn2Ge2", "space_group": "I4/mmm", "share_of_atoms": 0.25, "formation_energy_eV_per_atom": -0.521, "structure_is_from": "the Materials Project"}], "energy_above_that_mixture_meV_per_atom": 37}, "notes_on_the_results": {"notes": ["The formation energy is relative to fcc Sr (ferromagnetic in r²SCAN, unlike the real metal; the moments lower that metal by about 8 meV per Sr atom), antiferromagnetic δ-Mn (lower in r²SCAN than its usual form), fcc Pd (ferromagnetic in r²SCAN, unlike the real metal; the moments lower that metal by about 10 meV per Pd atom) and diamond Ge.", "The magnetic order is undecided, since the lowest states are too close to rank with confidence."]}, "run_times": {"relaxation_and_ground_state": ["The learned potential PET-OMat, first guess at the structure, which DFT may not use (10 atoms): 12 s on 4 vCPUs (AMD EPYC).", "r²SCAN single point, 3 runs (10 atoms, spin-polarised): from 18 s (64 k-points) to 56 s (432 k-points) on 4 vCPUs (AMD EPYC), summing to 1.8 min.", "r²SCAN single point, 8 runs (spin-polarised): from 20 s (10 atoms, 512 k-points) to 74 s (40 atoms, 64 k-points, light settings) on 16 vCPUs (AMD EPYC), summing to 4.4 min.", "r²SCAN relaxation, 2 runs (spin-polarised, 5 steps): 21 s (10 atoms, 196 k-points) and 70 s (20 atoms, 256 k-points) on 16 vCPUs (AMD EPYC).", "r²SCAN single point with band energies (10 atoms, 512 k-points, bands at 115 k-points, spin-polarised): 49 s on 16 vCPUs (AMD EPYC).", "Together these used 1.9 vCPU-hours."]}}